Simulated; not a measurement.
{"formula": "Ti6WIn", "space_group": "R-3m", "property": "plasma frequency and Fermi velocity", "method": {"name": "r²SCAN", "program": "The DFT code and BoltzTraP2 26.3.1", "known_error": "In our tests on 28 metals, its plasma frequencies missed the measured ones by 13% in the median and were mostly too high, most of all in the magnets Fe and FeSn, at 1.7 and 2.6 times the measured."}, "notes": ["BoltzTraP2 interpolated the bands from 515 irreducible k-points. The sums over the Fermi surface are at 300 K, without spin–orbit coupling. The plasma frequency is Drude's, unscreened. All electrons are taken to have one mean free path λ, which isn't calculated. Correlations that make electrons heavier are left out.", "These are the figures of the magnetic order that is given, and can change much with that order.", "The remaining notes are on the crystal's structure and ground state.", "r²SCAN can give a metal moments that are too large, or that the real one lacks, and can choose the wrong order."], "values": {"plasma_frequency_eV": 1.67, "rms_fermi_velocity_1e5_m_per_s": 1.46, "resistivity_times_mean_free_path_1e-16_ohm_m2": 27.8, "lowest_plasma_frequency_eV": 1.2, "highest_plasma_frequency_eV": 1.86, "resistivity_times_mean_free_path_along_best_axis_1e-16_ohm_m2": 23.1, "resistivity_times_mean_free_path_along_worst_axis_1e-16_ohm_m2": 46.7}, "structure": {"cell": {"a": 4.651, "c": 22.636}, "sites": [["Ti", "6c", 0, 0, 0.1165], ["Ti", "6c", 0, 0, 0.2485], ["Ti", "6c", 0, 0, 0.3674], ["W", "3a", 0, 0, 0], ["In", "3b", 0, 0, 0.5]], "relaxed_in": "r²SCAN", "starting_structure": "a calculated one from the Alexandria database"}, "ground_state": {"method": "r²SCAN", "program": "dft", "energy_above_hull_meV_per_atom": 14, "magnetic_order": "antiferromagnetic"}, "notes_on_the_results": {"notes": ["The plasma frequency is 1.86 eV in the ab plane and 1.20 along c, with a root mean square of 1.67. On their own k-mesh, these sums have 0.89 states per eV and atom at the Fermi level.", "The resistivity times λ is 23.1 × 10⁻¹⁶ Ω m² in the ab plane and 46.7 along c, with a harmonic mean of 27.8."]}, "run_times": {"this_property": ["r²SCAN single point with band energies, 7 runs (16 atoms, 392 k-points, spin-polarised): from 28 s (bands at 30 k-points) to 1.9 min (bands at 515 k-points) on 16 vCPUs, summing to 7.8 min.", "BoltzTraP2, band interpolation and Boltzmann transport, 4 runs (16 atoms, 18 bands): from 6 s (30 irreducible k-points) to 9 s (515 irreducible k-points) on 4 vCPUs (AMD EPYC), summing to 29 s.", "Together these used 2.1 vCPU-hours."]}}